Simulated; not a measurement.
{"material": "amorphous SiO₂/largely crystalline HfO₂ with an oxide layer of 50% Be and 50% In", "family": "dipole layers between amorphous silica and largely crystalline hafnia", "design": {"dopant": "Be", "codopant": "In", "share": 50}, "added_cations_1e14_per_cm2": {"Be": 3.63, "In": 3.63}, "method": "Learned potentials made this structure. NEP89 quenched the two films, and PET-MAD relaxed them, and then, with every mass set to 25 u, melted the middle of the stack at 5000 K, held it at 3200 K for 4.5 ps, cooled it to 1400 K in 9 ps and then to 100 K, and relaxed it. r²SCAN at 500 eV (PAW, Γ point, dipole correction) then relaxed it for up to 12 steps, towards 0.12 eV/Å. Atoms tagged 0 stayed where the potentials put them, and those tagged 2 moved as one body. The undoped stacks' and crystalline oxides' values were calculated beforehand in the DFT code, with the same PAW files. A threshold shift is the vacuum step of a blank, which is the same stack with a layer of HfO₂, less this stack's.", "check_against_measurements": "This method missed its check: for six elements, differences between mean shifts were 0.32 V off, where 0.25 was allowed and predicting no change gives 0.44. That supports a large change's direction, and not its size. The other quantities are unchecked. No measured shift was compared for Be. No measured shift was compared for In.", "limits": "There is no silicon channel, gate metal or fixed charge, and the layer was put at the interface by hand. The potentials have no explicit long-range electrostatics. PET-MAD's energies favour large dipoles more than r²SCAN's do, so it probably exaggerates differences between layers. The slab's free faces can set its gap. The melt's height is fixed by an assumed volume for each oxide, which the added thickness mostly repeats.", "note": "This is one small glass. Its step scatters from glass to glass by 0.6 to 1.2 V, depending on the layer, so only the mean of many is a prediction. A state's shares are as the DFT code divides it among the atoms, and another division would give other shares.", "zero_of_the_shifts": "The blank only adds HfO₂ to HfO₂, which should shift nothing, yet its vacuum step lies 0.26 ± 0.05 V from that of the stack with no layer, for an unknown cause. So the zero of these shifts is unsure by about that much, and those from the blank were mostly more negative than the measured ones. This layer's mean shift is negative from the blank and positive from the stack with no layer, so the calculation doesn't show which way it moves a threshold.", "threshold_shift_of_all_cells_V": {"mean": -0.078, "standard_error": 0.077, "cells": 125, "mean_from_the_stack_with_no_layer": 0.182}, "r2SCAN": {"vacuum_step_hafnia_less_silica_eV": -0.443, "slab_gap_eV": 2.788, "highest_filled_state_shares": {"O": 0.93, "Si": 0.0, "Hf": 0.01, "Be": 0.04, "In": 0.02}, "lowest_empty_state_shares": {"O": 0.52, "Si": 0.03, "Hf": 0.09, "Be": 0.0, "In": 0.36}, "threshold_shift_V": -0.011, "largest_force_left_eV_per_angstrom": 0.096, "dopants": {"Be": {"effective_coordination_number": 3.16, "oxygen_bond_angstrom": 1.587, "share_of_its_oxygens_on_Si": 0.6, "share_of_its_oxygens_on_Hf": 0.4}, "In": {"effective_coordination_number": 4.57, "oxygen_bond_angstrom": 2.134, "share_of_its_oxygens_on_Si": 0.37, "share_of_its_oxygens_on_Hf": 0.68}}, "Si_O_Si_bridges": 41, "oxygens_on_one_Si": 14, "O_O_bonds": 0}, "structure_from_the_learned_potentials": {"cell_angstrom": [10.5, 10.5, 28.0], "elements": "O O Si Si Si O O O Si O O Si O O Si O Si O Si Si O O O O O Si O Si O O O O Si O Si Si O O Si O O O O Si O O O O O O Si O O Si O O O O O O Si O Si O Si Si O O O Si Si O O O O O O O Hf O O Hf O Hf O Hf Hf O Hf O Hf Hf O O Hf O O O Hf O O O O O O Hf O O Hf O O Hf O O Hf O Hf O Hf O Hf Hf Hf O Hf O Hf O O O Hf O O O O O O O O O Hf O O Hf O O O Be Be Be In O In In O O O Be In O O O", "tags": "111000111001100110111010000111100000001000100111101011110011111010111000221111211121221112211211222122211221112111112111122122111212121122111112111111111111111111", "positions_angstrom": [[4.763, 9.73, 10.868], [9.421, 10.417, 10.811], [1.604, 6.679, 10.953], [5.177, 0.056, 6.825], [10.236, 8.836, 7.21], [8.065, 0.122, 8.524], [5.432, 0.072, 13.312], [1.665, 0.094, 10.474], [0.759, 2.892, 14.35], [1.141, 4.42, 7.604], [4.697, 5.555, 5.644], [0.618, 3.689, 11.289], [8.548, 1.484, 12.607], [2.021, 5.082, 5.239], [1.091, 3.98, 6.038], [3.176, 6.898, 11.309], [4.45, 9.616, 12.481], [6.965, 6.523, 6.787], [8.798, 9.642, 9.574], [4.931, 5.19, 9.411], [1.244, 6.481, 9.378], [5.476, 10.496, 8.388], [8.205, 6.542, 9.229], [4.266, 1.364, 6.426], [8.49, 2.088, 6.795], [3.159, 6.142, 5.77], [2.283, 10.496, 5.454], [5.119, 0.512, 9.921], [1.269, 5.199, 11.575], [1.42, 2.731, 10.179], [5.573, 6.696, 9.689], [9.384, 10.019, 6.415], [2.674, 8.983, 5.968], [4.204, 9.258, 6.545], [2.622, 1.268, 6.438], [8.585, 3.684, 6.451], [8.774, 4.814, 7.632], [2.877, 6.382, 7.357], [2.183, 1.38, 9.622], [6.706, 0.15, 6.218], [2.934, 7.616, 5.086], [1.292, 8.655, 6.799], [0.329, 10.291, 12.894], [8.154, 0.487, 6.946], [1.854, 2.555, 5.859], [7.582, 8.671, 10.176], [3.316, 4.894, 9.318], [2.589, 2.923, 16.994], [4.673, 8.043, 13.062], [9.471, 7.399, 7.018], [3.302, 2.642, 15.522], [7.084, 4.106, 5.86], [7.179, 6.265, 11.639], [9.207, 0.046, 12.403], [6.051, 1.537, 10.798], [4.736, 5.414, 12.868], [10.009, 3.853, 5.605], [5.543, 4.683, 8.008], [2.832, 9.768, 12.638], [0.968, 8.124, 11.455], [7.082, 7.099, 10.233], [4.019, 4.0, 15.047], [1.443, 9.672, 11.802], [2.164, 1.002, 7.998], [3.713, 6.674, 12.827], [2.068, 5.464, 8.42], [4.719, 2.779, 12.665], [3.806, 1.591, 9.93], [0.64, 2.935, 12.729], [8.352, 6.4, 7.65], [6.032, 5.204, 6.534], [10.206, 9.215, 8.791], [9.494, 3.192, 21.27], [1.988, 10.052, 20.651], [10.045, 3.175, 17.42], [10.228, 1.741, 15.006], [4.89, 6.934, 17.456], [7.593, 9.2, 16.03], [3.43, 8.453, 21.099], [2.515, 6.534, 13.874], [7.146, 1.041, 17.458], [0.887, 6.568, 15.154], [10.072, 8.536, 22.914], [5.926, 3.522, 19.817], [2.018, 1.458, 22.576], [3.199, 1.416, 20.913], [8.987, 8.456, 17.288], [5.18, 5.589, 19.979], [6.122, 0.001, 16.029], [4.247, 3.234, 21.065], [8.805, 1.273, 21.065], [8.56, 1.988, 16.405], [7.836, 6.757, 17.641], [6.929, 4.608, 21.81], [6.101, 10.393, 19.934], [9.946, 10.49, 17.171], [9.884, 6.886, 21.028], [7.331, 7.599, 22.841], [6.056, 6.472, 21.889], [4.93, 9.978, 17.879], [9.999, 10.027, 20.774], [1.623, 3.408, 20.776], [2.099, 8.504, 22.729], [7.054, 1.822, 20.269], [4.806, 8.907, 15.541], [0.745, 6.779, 22.489], [1.842, 6.668, 20.791], [2.205, 1.596, 19.137], [8.853, 4.912, 17.614], [10.36, 5.026, 19.276], [2.011, 4.883, 22.799], [0.992, 3.288, 18.774], [10.205, 1.593, 19.464], [4.362, 1.436, 15.879], [6.631, 1.832, 13.0], [0.798, 4.375, 14.975], [8.838, 5.096, 21.03], [7.908, 3.827, 16.283], [3.766, 1.259, 17.83], [5.434, 4.251, 10.637], [1.241, 6.657, 18.697], [3.142, 5.029, 21.09], [0.63, 3.241, 22.47], [5.032, 3.503, 18.037], [8.501, 8.396, 21.436], [10.014, 1.276, 22.757], [3.408, 8.489, 16.974], [7.761, 4.382, 19.239], [0.118, 8.422, 18.643], [7.498, 10.189, 21.433], [6.278, 7.213, 18.865], [10.035, 5.066, 22.81], [7.138, 1.443, 14.918], [5.515, 8.244, 20.652], [7.572, 6.756, 20.446], [2.927, 8.042, 19.057], [4.06, 6.619, 22.151], [4.426, 10.377, 21.337], [1.922, 8.593, 15.511], [10.326, 6.325, 17.023], [0.693, 10.411, 18.914], [9.707, 6.284, 13.771], [4.812, 1.454, 19.487], [0.806, 10.126, 22.363], [2.173, 2.036, 14.55], [8.309, 9.404, 13.019], [9.598, 4.008, 10.921], [4.487, 4.031, 13.55], [4.982, 2.784, 11.105], [5.44, 7.901, 14.56], [8.257, 7.8, 14.223], [2.485, 4.9, 18.959], [3.931, 5.063, 17.3], [8.748, 4.969, 12.508], [7.438, 8.998, 18.958], [2.313, 10.295, 17.463], [7.009, 3.899, 12.806], [6.095, 4.999, 12.012], [0.627, 10.199, 15.342], [9.959, 8.285, 15.432], [2.35, 6.523, 16.857], [6.526, 6.919, 14.574]]}, "structure_after_r2SCAN": {"cell_angstrom": [10.5, 10.5, 28.0], "elements": "O O Si Si Si O O O Si O O Si O O Si O Si O Si Si O O O O O Si O Si O O O O Si O Si Si O O Si O O O O Si O O O O O O Si O O Si O O O O O O Si O Si O Si Si O O O Si Si O O O O O O O Hf O O Hf O Hf O Hf Hf O Hf O Hf Hf O O Hf O O O Hf O O O O O O Hf O O Hf O O Hf O O Hf O Hf O Hf O Hf Hf Hf O Hf O Hf O O O Hf O O O O O O O O O Hf O O Hf O O O Be Be Be In O In In O O O Be In O O O", "tags": "111000111001100110111010000111100000001000100111101011110011111010111000221111211121221112211211222122211221112111112111122122111212121122111112111111111111111111", "positions_angstrom": [[4.79, 9.72, 10.831], [9.459, 10.421, 10.784], [1.626, 6.661, 10.928], [5.177, 0.056, 6.825], [10.236, 8.836, 7.21], [8.065, 0.122, 8.524], [5.504, 0.026, 13.264], [1.716, 0.073, 10.454], [0.828, 2.852, 14.24], [1.141, 4.42, 7.604], [4.697, 5.555, 5.644], [0.623, 3.684, 11.206], [8.637, 1.538, 12.53], [2.021, 5.082, 5.239], [1.091, 3.98, 6.038], [3.215, 6.866, 11.215], [4.504, 9.583, 12.44], [6.965, 6.523, 6.787], [8.805, 9.644, 9.572], [4.933, 5.19, 9.407], [1.237, 6.484, 9.359], [5.476, 10.496, 8.388], [8.219, 6.567, 9.217], [4.266, 1.364, 6.426], [8.49, 2.088, 6.795], [3.159, 6.142, 5.77], [2.283, 10.496, 5.454], [5.139, 0.513, 9.909], [1.31, 5.169, 11.525], [1.442, 2.716, 10.128], [5.58, 6.696, 9.676], [9.384, 10.019, 6.415], [2.674, 8.983, 5.968], [4.204, 9.258, 6.545], [2.622, 1.268, 6.438], [8.585, 3.684, 6.451], [8.774, 4.814, 7.632], [2.877, 6.382, 7.357], [2.212, 1.369, 9.612], [6.706, 0.15, 6.218], [2.934, 7.616, 5.086], [1.292, 8.655, 6.799], [0.393, 10.286, 12.852], [8.154, 0.487, 6.946], [1.854, 2.555, 5.859], [7.588, 8.68, 10.188], [3.319, 4.886, 9.308], [2.643, 2.801, 16.823], [4.753, 7.991, 12.934], [9.471, 7.399, 7.018], [3.392, 2.581, 15.363], [7.084, 4.106, 5.86], [7.218, 6.24, 11.595], [9.283, 0.085, 12.373], [6.093, 1.527, 10.766], [4.8, 5.389, 12.793], [10.009, 3.853, 5.605], [5.543, 4.683, 8.008], [2.89, 9.735, 12.62], [1.018, 8.109, 11.449], [7.09, 7.104, 10.22], [4.124, 3.975, 14.992], [1.504, 9.654, 11.779], [2.164, 1.002, 7.998], [3.773, 6.637, 12.721], [2.068, 5.464, 8.42], [4.788, 2.754, 12.646], [3.831, 1.585, 9.921], [0.588, 2.923, 12.637], [8.352, 6.4, 7.65], [6.032, 5.204, 6.534], [10.206, 9.215, 8.791], [9.611, 3.077, 21.095], [2.105, 9.938, 20.476], [10.138, 3.048, 17.298], [10.36, 1.663, 14.919], [4.989, 6.836, 17.285], [7.672, 9.095, 15.897], [3.548, 8.338, 20.924], [2.584, 6.472, 13.756], [7.207, 0.922, 17.342], [0.948, 6.508, 15.033], [10.189, 8.421, 22.739], [6.041, 3.395, 19.641], [2.136, 1.343, 22.401], [3.316, 1.301, 20.738], [9.052, 8.337, 17.18], [5.303, 5.481, 19.805], [6.206, -0.105, 15.877], [4.365, 3.12, 20.89], [8.922, 1.158, 20.89], [8.662, 1.854, 16.314], [7.928, 6.63, 17.488], [7.046, 4.494, 21.635], [6.22, 10.29, 19.765], [9.995, 10.418, 17.054], [10.002, 6.771, 20.854], [7.448, 7.484, 22.666], [6.173, 6.358, 21.714], [4.996, 9.874, 17.684], [10.116, 9.913, 20.599], [1.74, 3.293, 20.601], [2.216, 8.389, 22.554], [7.156, 1.709, 20.117], [4.895, 8.798, 15.372], [0.862, 6.664, 22.314], [1.959, 6.553, 20.616], [2.321, 1.484, 18.968], [8.964, 4.794, 17.447], [10.476, 4.917, 19.114], [2.128, 4.768, 22.624], [1.114, 3.182, 18.605], [10.329, 1.482, 19.311], [4.454, 1.372, 15.695], [6.711, 1.798, 12.942], [0.85, 4.328, 14.878], [8.955, 4.981, 20.856], [8.024, 3.702, 16.13], [3.862, 1.164, 17.651], [5.465, 4.234, 10.603], [1.334, 6.554, 18.543], [3.259, 4.914, 20.915], [0.748, 3.126, 22.295], [5.102, 3.387, 17.884], [8.618, 8.281, 21.261], [10.131, 1.161, 22.583], [3.502, 8.381, 16.809], [7.87, 4.259, 19.063], [0.219, 8.324, 18.476], [7.615, 10.074, 21.259], [6.369, 7.084, 18.704], [10.152, 4.952, 22.636], [7.256, 1.343, 14.818], [5.632, 8.129, 20.477], [7.688, 6.646, 20.271], [3.027, 7.961, 18.888], [4.177, 6.504, 21.976], [4.543, 10.262, 21.162], [2.006, 8.483, 15.366], [10.416, 6.233, 16.884], [0.796, 10.31, 18.759], [9.787, 6.255, 13.644], [4.913, 1.328, 19.308], [0.923, 10.011, 22.189], [2.291, 2.076, 14.316], [8.357, 9.482, 13.017], [9.624, 4.035, 10.788], [4.585, 4.024, 13.498], [5.039, 2.778, 11.094], [5.548, 7.797, 14.41], [8.344, 7.782, 14.096], [2.599, 4.797, 18.779], [4.035, 4.965, 17.119], [8.808, 4.916, 12.442], [7.546, 8.879, 18.777], [2.377, 10.217, 17.243], [7.062, 3.871, 12.743], [6.162, 4.986, 11.96], [0.728, 10.105, 15.283], [10.044, 8.216, 15.317], [2.445, 6.428, 16.713], [6.643, 6.832, 14.41]]}, "run_times": ["melt and quench of 2 cells with the learned potential PET-MAD, 64 runs (162 atoms): 2,107 to 5,176 s each on 4 vCPUs (AMD EPYC, Intel Xeon).", "r²SCAN relaxation, 128 runs (162 atoms): 114 to 849 s each on 16 vCPUs (AMD EPYC, Intel Xeon).", "HSE06 single point, 4 runs (162 atoms): 663 to 802 s each on 16 vCPUs (Intel Xeon)."]}